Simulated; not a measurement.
{"material": "amorphous B₀.₈Mg₀.₂O₁.₄ on 4H-SiC", "family": "amorphous insulators on GaN and silicon carbide", "design": {"channel": "4H-SiC", "host": "B", "guest": "Mg", "share": 0.2, "nitrogen": 0}, "what": "one periodic stack of amorphous B₀.₈Mg₀.₂O₁.₄ and 4H-SiC(0001), with two interfaces", "formula": "Mg10B40C120H24O82Si120", "method": "Quenched from the melt with the learned potential PET-MAD, and partly relaxed in r²SCAN with the channel's inner planes held. The barriers use this stack's line-up, HSE06 edges for the channel, and dielectric-dependent PBE0 edges for the vibrating glass. The channel is two mirrored halves, whose backs are capped with hydrogen and face each other across a gap.", "check_against_measurements": {"summary": "Barriers for holes were compared with 18 photoemission values from three groups, mostly of simple oxides on GaN. A change of insulator within one group's values was 0.63 eV off, against 1.03 eV for predicting no change, but among the metal oxides alone it was hardly better than predicting no change. Barriers for electrons failed the same check (1.6 eV off, no better than no change), and oxynitrides, the interface's own dipole and the other properties are unchecked.", "properties": {"barrier for holes": {"bar": "missed, with an error in a change of 0.63 eV, where 0.5 was allowed and predicting no change gives 1.03", "least_change_taken_as_resolved": "0.65 eV"}}, "failed": {"barrier for electrons": "an error in a change of 1.63 eV, against a bar of 0.50 and 1.60 for predicting no change"}}, "caveats": ["The hybrid's gaps of these glasses can miss those of real films by about 2 eV either way. Silica's is 9.9 eV against a measured 8.9 (Afanas'ev and Stesmans, 2000), and MgO's barriers on GaN are 2.3 eV for holes and 0.1 for electrons, against a measured 1.2 and 2.8 (Supardan and colleagues, 2019)."], "caution": "Some of these results are doubtful; see the notes after them.", "quench_ps": 13.8, "barriers_ev": {"electrons": 2.343, "holes": 3.466}, "r2scan_gap_at_one_k_point_ev": 3.021, "largest_force_left_ev_angstrom": 0.091, "structure_from_learned_potential": {"lattice_angstrom": [[9.228, 5.328, 0.0], [-9.228, 5.328, 0.0], [0.0, 0.0, 47.604]], "sites_fractional": [["Si", 0.0003, 0.4986, 0.5762], ["Si", 0.1645, 0.8388, 0.5756], ["Si", 0.987, 0.0021, 0.5773], ["Si", 0.1626, 0.3389, 0.5758], ["Si", 0.3402, 0.6786, 0.5765], ["Si", 0.3305, 0.1626, 0.5756], ["Si", 0.4935, 0.4979, 0.5758], ["Si", 0.6601, 0.8356, 0.5736], ["Si", 0.501, 0.0, 0.574], ["Si", 0.6652, 0.3345, 0.5766], ["Si", 0.8266, 0.666, 0.5776], ["Si", 0.8306, 0.1662, 0.574], ["C", 0.1666, 0.6706, 0.5641], ["C", 0.3327, 0.0002, 0.5617], ["C", 0.1626, 0.1672, 0.5649], ["C", 0.3307, 0.5049, 0.5631], ["C", 0.4979, 0.836, 0.5599], ["C", 0.4953, 0.332, 0.5629], ["C", 0.662, 0.6659, 0.5631], ["C", 0.8285, 0.9997, 0.5609], ["C", 0.6655, 0.1687, 0.562], ["C", 0.8338, 0.5029, 0.5639], ["C", 0.994, 0.8359, 0.5643], ["C", 0.9969, 0.3334, 0.5614], ["Si", 0.167, 0.6675, 0.5235], ["Si", 0.3334, 0.9999, 0.5224], ["Si", 0.1657, 0.1666, 0.5236], ["Si", 0.333, 0.5013, 0.5231], ["Si", 0.4994, 0.8336, 0.5216], ["Si", 0.4989, 0.3328, 0.5231], ["Si", 0.6659, 0.6661, 0.5231], ["Si", 0.8328, 0.9998, 0.5221], ["Si", 0.6665, 0.167, 0.5226], ["Si", 0.8336, 0.5007, 0.5236], ["Si", 0.9983, 0.8337, 0.5236], ["Si", 0.9994, 0.3334, 0.5224], ["C", 0.1667, 0.5, 0.5097], ["C", 0.3333, 0.8333, 0.5097], ["C", 0.1667, 1.0, 0.5097], ["C", 0.3333, 0.3333, 0.5097], ["C", 0.5, 0.6667, 0.5097], ["C", 0.5, 0.1667, 0.5097], ["C", 0.6667, 0.5, 0.5097], ["C", 0.8333, 0.8333, 0.5097], ["C", 0.6667, 1.0, 0.5097], ["C", 0.8333, 0.3333, 0.5097], ["C", 0.0, 0.6667, 0.5097], ["C", 0.0, 0.1667, 0.5097], ["Si", 0.1667, 0.5, 0.4699], ["Si", 0.3333, 0.8333, 0.4699], ["Si", 0.1667, 1.0, 0.4699], ["Si", 0.3333, 0.3333, 0.4699], ["Si", 0.5, 0.6667, 0.4699], ["Si", 0.5, 0.1667, 0.4699], ["Si", 0.6667, 0.5, 0.4699], ["Si", 0.8333, 0.8333, 0.4699], ["Si", 0.6667, 1.0, 0.4699], ["Si", 0.8333, 0.3333, 0.4699], ["Si", 0.0, 0.6667, 0.4699], ["Si", 0.0, 0.1667, 0.4699], ["C", 0.1667, 0.6667, 0.4566], ["C", 0.3333, 0.0, 0.4566], ["C", 0.1667, 0.1667, 0.4566], ["C", 0.3333, 0.5, 0.4566], ["C", 0.5, 0.8333, 0.4566], ["C", 0.5, 0.3333, 0.4566], ["C", 0.6667, 0.6667, 0.4566], ["C", 0.8333, 0.0, 0.4566], ["C", 0.6667, 0.1667, 0.4566], ["C", 0.8333, 0.5, 0.4566], ["C", 0.0, 0.8333, 0.4566], ["C", 0.0, 0.3333, 0.4566], ["Si", 0.1667, 0.6667, 0.417], ["Si", 0.3333, 0.0, 0.417], ["Si", 0.1667, 0.1667, 0.417], ["Si", 0.3333, 0.5, 0.417], ["Si", 0.5, 0.8333, 0.417], ["Si", 0.5, 0.3333, 0.417], ["Si", 0.6667, 0.6667, 0.417], ["Si", 0.8333, 0.0, 0.417], ["Si", 0.6667, 0.1667, 0.417], ["Si", 0.8333, 0.5, 0.417], ["Si", 0.0, 0.8333, 0.417], ["Si", 0.0, 0.3333, 0.417], ["C", 1.0, 0.5, 0.4039], ["C", 0.1667, 0.8333, 0.4039], ["C", 0.0, 0.0, 0.4039], ["C", 0.1667, 0.3333, 0.4039], ["C", 0.3333, 0.6667, 0.4039], ["C", 0.3333, 0.1667, 0.4039], ["C", 0.5, 0.5, 0.4039], ["C", 0.6667, 0.8333, 0.4039], ["C", 0.5, 1.0, 0.4039], ["C", 0.6667, 0.3333, 0.4039], ["C", 0.8333, 0.6667, 0.4039], ["C", 0.8333, 0.1667, 0.4039], ["Si", 1.0, 0.5, 0.3641], ["Si", 0.1667, 0.8333, 0.3641], ["Si", 0.0, 0.0, 0.3641], ["Si", 0.1667, 0.3333, 0.3641], ["Si", 0.3333, 0.6667, 0.3641], ["Si", 0.3333, 0.1667, 0.3641], ["Si", 0.5, 0.5, 0.3641], ["Si", 0.6667, 0.8333, 0.3641], ["Si", 0.5, 1.0, 0.3641], ["Si", 0.6667, 0.3333, 0.3641], ["Si", 0.8333, 0.6667, 0.3641], ["Si", 0.8333, 0.1667, 0.3641], ["C", 0.1667, 0.6667, 0.3509], ["C", 0.3333, 0.0, 0.3509], ["C", 0.1667, 0.1667, 0.3509], ["C", 0.3333, 0.5, 0.3509], ["C", 0.5, 0.8333, 0.3509], ["C", 0.5, 0.3333, 0.3509], ["C", 0.6667, 0.6667, 0.3509], ["C", 0.8333, 0.0, 0.3509], ["C", 0.6667, 0.1667, 0.3509], ["C", 0.8333, 0.5, 0.3509], ["C", 0.0, 0.8333, 0.3509], ["C", 0.0, 0.3333, 0.3509], ["H", 0.1667, 0.6667, 0.3284], ["H", 0.3333, 0.0, 0.3284], ["H", 0.1667, 0.1667, 0.3284], ["H", 0.3333, 0.5, 0.3284], ["H", 0.5, 0.8333, 0.3284], ["H", 0.5, 0.3333, 0.3284], ["H", 0.6667, 0.6667, 0.3284], ["H", 0.8333, 0.0, 0.3284], ["H", 0.6667, 0.1667, 0.3284], ["H", 0.8333, 0.5, 0.3284], ["H", 0.0, 0.8333, 0.3284], ["H", 0.0, 0.3333, 0.3284], ["Si", 0.9983, 0.5036, 0.9995], ["Si", 0.1691, 0.8349, 0.0002], ["Si", 0.0036, 0.0061, 0.9994], ["Si", 0.1712, 0.3373, 0.9998], ["Si", 0.3329, 0.6629, 0.0005], ["Si", 0.3345, 0.1665, 0.9996], ["Si", 0.502, 0.4988, 0.0018], ["Si", 0.668, 0.8338, 0.9981], ["Si", 0.503, 0.0035, 0.0006], ["Si", 0.6622, 0.3374, 0.0006], ["Si", 0.8348, 0.6733, 0.9999], ["Si", 0.8273, 0.162, 0.9992], ["C", 0.1667, 0.6663, 0.0131], ["C", 0.3349, 0.0003, 0.0132], ["C", 0.1697, 0.171, 0.0129], ["C", 0.3356, 0.5001, 0.014], ["C", 0.4995, 0.8331, 0.012], ["C", 0.498, 0.3319, 0.0146], ["C", 0.6674, 0.6683, 0.0134], ["C", 0.8338, 0.0009, 0.0131], ["C", 0.6678, 0.1719, 0.0133], ["C", 0.8324, 0.503, 0.0126], ["C", 0.0028, 0.8371, 0.0128], ["C", 0.9988, 0.3335, 0.011], ["Si", 0.1666, 0.6667, 0.0529], ["Si", 0.3336, 0.0, 0.0529], ["Si", 0.1673, 0.1677, 0.0526], ["Si", 0.3338, 0.4998, 0.0533], ["Si", 0.5, 0.8331, 0.0524], ["Si", 0.4994, 0.3327, 0.0535], ["Si", 0.6672, 0.6675, 0.0529], ["Si", 0.8333, 0.0, 0.0525], ["Si", 0.667, 0.1679, 0.0529], ["Si", 0.8331, 0.5006, 0.0527], ["Si", 0.0003, 0.8341, 0.0527], ["Si", 0.9995, 0.3329, 0.0522], ["C", 0.1667, 0.5, 0.066], ["C", 0.3333, 0.8333, 0.066], ["C", 0.1667, 1.0, 0.066], ["C", 0.3333, 0.3333, 0.066], ["C", 0.5, 0.6667, 0.066], ["C", 0.5, 0.1667, 0.066], ["C", 0.6667, 0.5, 0.066], ["C", 0.8333, 0.8333, 0.066], ["C", 0.6667, 1.0, 0.066], ["C", 0.8333, 0.3333, 0.066], ["C", 0.0, 0.6667, 0.066], ["C", 0.0, 0.1667, 0.066], ["Si", 0.1667, 0.5, 0.1058], ["Si", 0.3333, 0.8333, 0.1058], ["Si", 0.1667, 1.0, 0.1058], ["Si", 0.3333, 0.3333, 0.1058], ["Si", 0.5, 0.6667, 0.1058], ["Si", 0.5, 0.1667, 0.1058], ["Si", 0.6667, 0.5, 0.1058], ["Si", 0.8333, 0.8333, 0.1058], ["Si", 0.6667, 1.0, 0.1058], ["Si", 0.8333, 0.3333, 0.1058], ["Si", 0.0, 0.6667, 0.1058], ["Si", 0.0, 0.1667, 0.1058], ["C", 0.1667, 0.6667, 0.119], ["C", 0.3333, 0.0, 0.119], ["C", 0.1667, 0.1667, 0.119], ["C", 0.3333, 0.5, 0.119], ["C", 0.5, 0.8333, 0.119], ["C", 0.5, 0.3333, 0.119], ["C", 0.6667, 0.6667, 0.119], ["C", 0.8333, 0.0, 0.119], ["C", 0.6667, 0.1667, 0.119], ["C", 0.8333, 0.5, 0.119], ["C", 0.0, 0.8333, 0.119], ["C", 0.0, 0.3333, 0.119], ["Si", 0.1667, 0.6667, 0.1587], ["Si", 0.3333, 0.0, 0.1587], ["Si", 0.1667, 0.1667, 0.1587], ["Si", 0.3333, 0.5, 0.1587], ["Si", 0.5, 0.8333, 0.1587], ["Si", 0.5, 0.3333, 0.1587], ["Si", 0.6667, 0.6667, 0.1587], ["Si", 0.8333, 0.0, 0.1587], ["Si", 0.6667, 0.1667, 0.1587], ["Si", 0.8333, 0.5, 0.1587], ["Si", 0.0, 0.8333, 0.1587], ["Si", 0.0, 0.3333, 0.1587], ["C", 1.0, 0.5, 0.1718], ["C", 0.1667, 0.8333, 0.1718], ["C", 0.0, 0.0, 0.1718], ["C", 0.1667, 0.3333, 0.1718], ["C", 0.3333, 0.6667, 0.1718], ["C", 0.3333, 0.1667, 0.1718], ["C", 0.5, 0.5, 0.1718], ["C", 0.6667, 0.8333, 0.1718], ["C", 0.5, 1.0, 0.1718], ["C", 0.6667, 0.3333, 0.1718], ["C", 0.8333, 0.6667, 0.1718], ["C", 0.8333, 0.1667, 0.1718], ["Si", 1.0, 0.5, 0.2116], ["Si", 0.1667, 0.8333, 0.2116], ["Si", 0.0, 0.0, 0.2116], ["Si", 0.1667, 0.3333, 0.2116], ["Si", 0.3333, 0.6667, 0.2116], ["Si", 0.3333, 0.1667, 0.2116], ["Si", 0.5, 0.5, 0.2116], ["Si", 0.6667, 0.8333, 0.2116], ["Si", 0.5, 1.0, 0.2116], ["Si", 0.6667, 0.3333, 0.2116], ["Si", 0.8333, 0.6667, 0.2116], ["Si", 0.8333, 0.1667, 0.2116], ["C", 0.1667, 0.6667, 0.2248], ["C", 0.3333, 0.0, 0.2248], ["C", 0.1667, 0.1667, 0.2248], ["C", 0.3333, 0.5, 0.2248], ["C", 0.5, 0.8333, 0.2248], ["C", 0.5, 0.3333, 0.2248], ["C", 0.6667, 0.6667, 0.2248], ["C", 0.8333, 0.0, 0.2248], ["C", 0.6667, 0.1667, 0.2248], ["C", 0.8333, 0.5, 0.2248], ["C", 0.0, 0.8333, 0.2248], ["C", 0.0, 0.3333, 0.2248], ["H", 0.1667, 0.6667, 0.2473], ["H", 0.3333, 0.0, 0.2473], ["H", 0.1667, 0.1667, 0.2473], ["H", 0.3333, 0.5, 0.2473], ["H", 0.5, 0.8333, 0.2473], ["H", 0.5, 0.3333, 0.2473], ["H", 0.6667, 0.6667, 0.2473], ["H", 0.8333, 0.0, 0.2473], ["H", 0.6667, 0.1667, 0.2473], ["H", 0.8333, 0.5, 0.2473], ["H", 0.0, 0.8333, 0.2473], ["H", 0.0, 0.3333, 0.2473], ["O", 0.3802, 0.7197, 0.6102], ["O", 0.0411, 0.7707, 0.8568], ["Mg", 0.9554, 0.8711, 0.8347], ["B", 0.8981, 0.3843, 0.8629], ["Mg", 0.9954, 0.8109, 0.8948], ["O", 0.6574, 0.327, 0.6097], ["O", 0.6509, 0.0543, 0.6839], ["O", 0.2947, 0.6226, 0.6863], ["B", 0.4328, 0.2898, 0.888], ["O", 0.5218, 0.1344, 0.7154], ["O", 0.148, 0.9305, 0.9225], ["O", 0.4144, 0.7003, 0.753], ["B", 0.6394, 0.2817, 0.8597], ["O", 0.0158, 0.0239, 0.9658], ["B", 0.8442, 0.6667, 0.6885], ["O", 0.6791, 0.5325, 0.9308], ["O", 0.1532, 0.3569, 0.6098], ["Mg", 0.5213, 0.1681, 0.6302], ["Mg", 0.4975, 0.7133, 0.6793], ["O", 0.6427, 0.3534, 0.9654], ["O", 0.9012, 0.0098, 0.715], ["O", 0.1614, 0.6295, 0.8518], ["O", 0.0235, 0.3749, 0.8611], ["O", 0.7886, 0.7774, 0.6968], ["O", 0.6757, 0.4161, 0.7813], ["B", 0.6107, 0.679, 0.8338], ["O", 0.3896, 0.274, 0.7194], ["B", 0.2613, 0.5372, 0.6645], ["O", 0.968, 0.9711, 0.8712], ["O", 0.6302, 0.6282, 0.6468], ["O", 0.6306, 0.3675, 0.7337], ["B", 0.9073, 0.9264, 0.6949], ["O", 0.6486, 0.1411, 0.9257], ["O", 0.5269, 0.0292, 0.9664], ["O", 0.6416, 0.8504, 0.6072], ["O", 0.5698, 0.1693, 0.7658], ["O", 0.8754, 0.6118, 0.7093], ["O", 0.3433, 0.9736, 0.7489], ["B", 0.3822, 0.4545, 0.854], ["B", 0.6687, 0.992, 0.6603], ["O", 0.7632, 0.2691, 0.8654], ["B", 0.0399, 0.6435, 0.8561], ["O", 0.555, 0.9581, 0.7421], ["O", 0.5507, 0.9876, 0.8185], ["B", 0.626, 0.3157, 0.7609], ["O", 0.0034, 0.117, 0.9145], ["Mg", 0.8019, 0.5727, 0.7477], ["O", 0.3323, 0.2695, 0.8055], ["B", 0.0064, 0.1424, 0.7273], ["O", 0.2504, 0.7437, 0.78], ["B", 0.028, 0.4989, 0.7576], ["Mg", 0.8439, 0.9556, 0.9425], ["O", 0.8387, 0.6847, 0.9657], ["B", 0.228, 0.9944, 0.6241], ["O", 0.602, 0.2745, 0.8325], ["B", 0.5169, 0.8188, 0.739], ["O", 0.3646, 0.3462, 0.8711], ["O", 0.5493, 0.1984, 0.6685], ["B", 0.7025, 0.7542, 0.7237], ["B", 0.067, 0.5689, 0.9403], ["O", 0.4756, 0.4829, 0.6098], ["O", 0.8388, 0.7841, 0.9205], ["B", 0.9022, 0.2454, 0.7657], ["O", 0.3693, 0.2252, 0.9123], ["B", 0.9866, 0.0552, 0.8912], ["Mg", 0.1851, 0.1264, 0.938], ["B", 0.5428, 0.8732, 0.8254], ["O", 0.1306, 0.4664, 0.6512], ["B", 0.766, 0.6489, 0.6389], ["O", 0.1456, 0.5077, 0.9304], ["O", 0.8351, 0.152, 0.6083], ["B", 0.1498, 0.0056, 0.6759], ["B", 0.493, 0.5439, 0.6355], ["O", 0.311, 0.6273, 0.9663], ["B", 0.2194, 0.497, 0.9535], ["O", 0.9095, 0.3714, 0.7527], ["O", 0.0018, 0.9511, 0.6739], ["O", 0.1667, 0.5222, 0.7566], ["O", 0.1682, 0.8672, 0.6098], ["Mg", 0.6698, 0.1848, 0.8044], ["B", 0.6619, 0.1024, 0.9509], ["O", 0.3871, 0.5307, 0.6532], ["O", 0.541, 0.8718, 0.6498], ["B", 0.2355, 0.1573, 0.7207], ["O", 0.5159, 0.5282, 0.8385], ["O", 0.3382, 0.1626, 0.9658], ["B", 0.492, 0.0473, 0.7449], ["O", 0.2803, 0.4938, 0.8505], ["O", 0.3251, 0.1287, 0.6106], ["O", 0.9509, 0.0081, 0.6116], ["O", 0.1776, 0.8344, 0.966], ["O", 0.5929, 0.7869, 0.7176], ["O", 0.5151, 0.4888, 0.9674], ["B", 0.2799, 0.6557, 0.7635], ["B", 0.5053, 0.262, 0.7201], ["B", 0.2257, 0.984, 0.7563], ["O", 0.2202, 0.0019, 0.6519], ["O", 0.2228, 0.051, 0.6996], ["O", 0.7491, 0.7396, 0.8301], ["O", 0.9957, 0.5199, 0.9652], ["B", 0.5146, 0.8504, 0.619], ["O", 0.0954, 0.0451, 0.816], ["B", 0.1003, 0.4353, 0.6237], ["O", 0.0055, 0.616, 0.7642], ["B", 0.7842, 0.6718, 0.9385], ["Mg", 0.5388, 0.3877, 0.8121], ["O", 0.5627, 0.2967, 0.8812], ["B", 0.6108, 0.4572, 0.9547], ["B", 0.133, 0.8224, 0.939], ["O", 0.7224, 0.7006, 0.7462], ["O", 0.9096, 0.519, 0.8612], ["O", 0.5059, 0.9851, 0.609], ["O", 0.1986, 0.088, 0.7485], ["B", 0.5741, 0.1272, 0.6878], ["O", 0.9571, 0.1765, 0.7504], ["O", 0.1405, 0.2157, 0.7161], ["B", 0.8581, 0.0533, 0.6229], ["O", 0.7945, 0.1381, 0.9646], ["O", 0.8021, 0.0252, 0.65], ["O", 0.1184, 0.8671, 0.7719], ["B", 0.1267, 0.7454, 0.7729], ["O", 0.1868, 0.364, 0.9646], ["Mg", 0.4828, 0.1659, 0.9371], ["B", 0.2121, 0.157, 0.81], ["O", 0.6763, 0.837, 0.9648], ["O", 0.5293, 0.7521, 0.8331], ["O", 0.0203, 0.4861, 0.6101], ["O", 0.067, 0.683, 0.9259], ["O", 0.8127, 0.6642, 0.6117], ["O", 0.8541, 0.657, 0.6602], ["B", 0.1546, 0.497, 0.8551], ["O", 0.8461, 0.2087, 0.791]]}, "structure_after_r2scan": {"lattice_angstrom": [[9.228, 5.328, 0.0], [-9.228, 5.328, 0.0], [0.0, 0.0, 47.604]], "sites_fractional": [["Si", 0.0021, 0.4974, 0.5765], ["Si", 0.1653, 0.8377, 0.5758], ["Si", 0.9902, 0.0002, 0.5764], ["Si", 0.1642, 0.3369, 0.5757], ["Si", 0.3404, 0.6757, 0.5759], ["Si", 0.3331, 0.162, 0.5759], ["Si", 0.4949, 0.4976, 0.576], ["Si", 0.6622, 0.8334, 0.5728], ["Si", 0.5018, 0.9975, 0.5741], ["Si", 0.6652, 0.3318, 0.5776], ["Si", 0.829, 0.6644, 0.5769], ["Si", 0.8323, 0.1643, 0.5742], ["C", 0.1671, 0.6695, 0.5642], ["C", 0.3339, 0.999, 0.5619], ["C", 0.165, 0.1663, 0.5648], ["C", 0.3318, 0.5027, 0.5629], ["C", 0.499, 0.8343, 0.5596], ["C", 0.4973, 0.3318, 0.5634], ["C", 0.6637, 0.6641, 0.5629], ["C", 0.8304, 0.9986, 0.5607], ["C", 0.6666, 0.1672, 0.5625], ["C", 0.8342, 0.4998, 0.5643], ["C", 0.9957, 0.834, 0.5639], ["C", 0.998, 0.332, 0.5616], ["Si", 0.1669, 0.6674, 0.5235], ["Si", 0.3337, 0.9997, 0.5226], ["Si", 0.1663, 0.1666, 0.5235], ["Si", 0.3331, 0.5008, 0.5231], ["Si", 0.4995, 0.8334, 0.5215], ["Si", 0.4993, 0.3327, 0.5233], ["Si", 0.666, 0.6657, 0.523], ["Si", 0.833, 0.9997, 0.522], ["Si", 0.6668, 0.1669, 0.5229], ["Si", 0.8335, 0.4997, 0.5237], ["Si", 0.9987, 0.8333, 0.5234], ["Si", 0.9994, 0.3331, 0.5225], ["C", 0.1667, 0.5, 0.5097], ["C", 0.3333, 0.8333, 0.5097], ["C", 0.1667, 1.0, 0.5097], ["C", 0.3333, 0.3333, 0.5097], ["C", 0.5, 0.6667, 0.5097], ["C", 0.5, 0.1667, 0.5097], ["C", 0.6667, 0.5, 0.5097], ["C", 0.8333, 0.8333, 0.5097], ["C", 0.6667, 1.0, 0.5097], ["C", 0.8333, 0.3333, 0.5097], ["C", 0.0, 0.6667, 0.5097], ["C", 0.0, 0.1667, 0.5097], ["Si", 0.1667, 0.5, 0.4699], ["Si", 0.3333, 0.8333, 0.4699], ["Si", 0.1667, 1.0, 0.4699], ["Si", 0.3333, 0.3333, 0.4699], ["Si", 0.5, 0.6667, 0.4699], ["Si", 0.5, 0.1667, 0.4699], ["Si", 0.6667, 0.5, 0.4699], ["Si", 0.8333, 0.8333, 0.4699], ["Si", 0.6667, 1.0, 0.4699], ["Si", 0.8333, 0.3333, 0.4699], ["Si", 0.0, 0.6667, 0.4699], ["Si", 0.0, 0.1667, 0.4699], ["C", 0.1667, 0.6667, 0.4566], ["C", 0.3333, 0.0, 0.4566], ["C", 0.1667, 0.1667, 0.4566], ["C", 0.3333, 0.5, 0.4566], ["C", 0.5, 0.8333, 0.4566], ["C", 0.5, 0.3333, 0.4566], ["C", 0.6667, 0.6667, 0.4566], ["C", 0.8333, 0.0, 0.4566], ["C", 0.6667, 0.1667, 0.4566], ["C", 0.8333, 0.5, 0.4566], ["C", 0.0, 0.8333, 0.4566], ["C", 0.0, 0.3333, 0.4566], ["Si", 0.1667, 0.6667, 0.417], ["Si", 0.3333, 0.0, 0.417], ["Si", 0.1667, 0.1667, 0.417], ["Si", 0.3333, 0.5, 0.417], ["Si", 0.5, 0.8333, 0.417], ["Si", 0.5, 0.3333, 0.417], ["Si", 0.6667, 0.6667, 0.417], ["Si", 0.8333, 0.0, 0.417], ["Si", 0.6667, 0.1667, 0.417], ["Si", 0.8333, 0.5, 0.417], ["Si", 0.0, 0.8333, 0.417], ["Si", 0.0, 0.3333, 0.417], ["C", 1.0, 0.5, 0.4039], ["C", 0.1667, 0.8333, 0.4039], ["C", 0.0, 0.0, 0.4039], ["C", 0.1667, 0.3333, 0.4039], ["C", 0.3333, 0.6667, 0.4039], ["C", 0.3333, 0.1667, 0.4039], ["C", 0.5, 0.5, 0.4039], ["C", 0.6667, 0.8333, 0.4039], ["C", 0.5, 1.0, 0.4039], ["C", 0.6667, 0.3333, 0.4039], ["C", 0.8333, 0.6667, 0.4039], ["C", 0.8333, 0.1667, 0.4039], ["Si", 1.0, 0.5, 0.3641], ["Si", 0.1667, 0.8333, 0.3641], ["Si", 0.0, 0.0, 0.3641], ["Si", 0.1667, 0.3333, 0.3641], ["Si", 0.3333, 0.6667, 0.3641], ["Si", 0.3333, 0.1667, 0.3641], ["Si", 0.5, 0.5, 0.3641], ["Si", 0.6667, 0.8333, 0.3641], ["Si", 0.5, 1.0, 0.3641], ["Si", 0.6667, 0.3333, 0.3641], ["Si", 0.8333, 0.6667, 0.3641], ["Si", 0.8333, 0.1667, 0.3641], ["C", 0.1667, 0.6667, 0.3509], ["C", 0.3333, 0.0, 0.3509], ["C", 0.1667, 0.1667, 0.3509], ["C", 0.3333, 0.5, 0.3509], ["C", 0.5, 0.8333, 0.3509], ["C", 0.5, 0.3333, 0.3509], ["C", 0.6667, 0.6667, 0.3509], ["C", 0.8333, 0.0, 0.3509], ["C", 0.6667, 0.1667, 0.3509], ["C", 0.8333, 0.5, 0.3509], ["C", 0.0, 0.8333, 0.3509], ["C", 0.0, 0.3333, 0.3509], ["H", 0.1667, 0.6667, 0.3284], ["H", 0.3333, 0.0, 0.3284], ["H", 0.1667, 0.1667, 0.3284], ["H", 0.3333, 0.5, 0.3284], ["H", 0.5, 0.8333, 0.3284], ["H", 0.5, 0.3333, 0.3284], ["H", 0.6667, 0.6667, 0.3284], ["H", 0.8333, 0.0, 0.3284], ["H", 0.6667, 0.1667, 0.3284], ["H", 0.8333, 0.5, 0.3284], ["H", 0.0, 0.8333, 0.3284], ["H", 0.0, 0.3333, 0.3284], ["Si", 0.9986, 0.5011, 0.9999], ["Si", 0.1694, 0.8324, 0.0004], ["Si", 0.0043, 0.0044, 0.9991], ["Si", 0.1714, 0.3354, 0.0001], ["Si", 0.3334, 0.6613, 0.0006], ["Si", 0.3346, 0.1645, 0.9996], ["Si", 0.5024, 0.4971, 0.0018], ["Si", 0.6696, 0.8329, 0.9979], ["Si", 0.5036, 0.0014, 0.001], ["Si", 0.6624, 0.3344, 0.0011], ["Si", 0.8346, 0.6702, 0.9999], ["Si", 0.829, 0.1615, 0.9997], ["C", 0.1672, 0.6647, 0.0132], ["C", 0.3351, 0.9984, 0.0132], ["C", 0.1698, 0.169, 0.0128], ["C", 0.3364, 0.4988, 0.014], ["C", 0.5005, 0.8315, 0.0119], ["C", 0.498, 0.3301, 0.0146], ["C", 0.6677, 0.6669, 0.0132], ["C", 0.835, 0.9997, 0.013], ["C", 0.6683, 0.17, 0.0136], ["C", 0.8327, 0.5008, 0.0126], ["C", 0.0028, 0.8351, 0.0125], ["C", 0.9996, 0.3322, 0.0114], ["Si", 0.1667, 0.6663, 0.0529], ["Si", 0.3336, 0.9997, 0.0528], ["Si", 0.1673, 0.1673, 0.0526], ["Si", 0.3341, 0.4996, 0.0533], ["Si", 0.5, 0.8326, 0.0523], ["Si", 0.4992, 0.3323, 0.0535], ["Si", 0.6671, 0.6673, 0.0527], ["Si", 0.8336, 0.9997, 0.0524], ["Si", 0.667, 0.1676, 0.0531], ["Si", 0.833, 0.5002, 0.0527], ["Si", 0.0003, 0.8337, 0.0525], ["Si", 0.9996, 0.3326, 0.0523], ["C", 0.1667, 0.5, 0.066], ["C", 0.3333, 0.8333, 0.066], ["C", 0.1667, 1.0, 0.066], ["C", 0.3333, 0.3333, 0.066], ["C", 0.5, 0.6667, 0.066], ["C", 0.5, 0.1667, 0.066], ["C", 0.6667, 0.5, 0.066], ["C", 0.8333, 0.8333, 0.066], ["C", 0.6667, 1.0, 0.066], ["C", 0.8333, 0.3333, 0.066], ["C", 0.0, 0.6667, 0.066], ["C", 0.0, 0.1667, 0.066], ["Si", 0.1667, 0.5, 0.1058], ["Si", 0.3333, 0.8333, 0.1058], ["Si", 0.1667, 1.0, 0.1058], ["Si", 0.3333, 0.3333, 0.1058], ["Si", 0.5, 0.6667, 0.1058], ["Si", 0.5, 0.1667, 0.1058], ["Si", 0.6667, 0.5, 0.1058], ["Si", 0.8333, 0.8333, 0.1058], ["Si", 0.6667, 1.0, 0.1058], ["Si", 0.8333, 0.3333, 0.1058], ["Si", 0.0, 0.6667, 0.1058], ["Si", 0.0, 0.1667, 0.1058], ["C", 0.1667, 0.6667, 0.119], ["C", 0.3333, 0.0, 0.119], ["C", 0.1667, 0.1667, 0.119], ["C", 0.3333, 0.5, 0.119], ["C", 0.5, 0.8333, 0.119], ["C", 0.5, 0.3333, 0.119], ["C", 0.6667, 0.6667, 0.119], ["C", 0.8333, 0.0, 0.119], ["C", 0.6667, 0.1667, 0.119], ["C", 0.8333, 0.5, 0.119], ["C", 0.0, 0.8333, 0.119], ["C", 0.0, 0.3333, 0.119], ["Si", 0.1667, 0.6667, 0.1587], ["Si", 0.3333, 0.0, 0.1587], ["Si", 0.1667, 0.1667, 0.1587], ["Si", 0.3333, 0.5, 0.1587], ["Si", 0.5, 0.8333, 0.1587], ["Si", 0.5, 0.3333, 0.1587], ["Si", 0.6667, 0.6667, 0.1587], ["Si", 0.8333, 0.0, 0.1587], ["Si", 0.6667, 0.1667, 0.1587], ["Si", 0.8333, 0.5, 0.1587], ["Si", 0.0, 0.8333, 0.1587], ["Si", 0.0, 0.3333, 0.1587], ["C", 1.0, 0.5, 0.1718], ["C", 0.1667, 0.8333, 0.1718], ["C", 0.0, 0.0, 0.1718], ["C", 0.1667, 0.3333, 0.1718], ["C", 0.3333, 0.6667, 0.1718], ["C", 0.3333, 0.1667, 0.1718], ["C", 0.5, 0.5, 0.1718], ["C", 0.6667, 0.8333, 0.1718], ["C", 0.5, 1.0, 0.1718], ["C", 0.6667, 0.3333, 0.1718], ["C", 0.8333, 0.6667, 0.1718], ["C", 0.8333, 0.1667, 0.1718], ["Si", 1.0, 0.5, 0.2116], ["Si", 0.1667, 0.8333, 0.2116], ["Si", 0.0, 0.0, 0.2116], ["Si", 0.1667, 0.3333, 0.2116], ["Si", 0.3333, 0.6667, 0.2116], ["Si", 0.3333, 0.1667, 0.2116], ["Si", 0.5, 0.5, 0.2116], ["Si", 0.6667, 0.8333, 0.2116], ["Si", 0.5, 1.0, 0.2116], ["Si", 0.6667, 0.3333, 0.2116], ["Si", 0.8333, 0.6667, 0.2116], ["Si", 0.8333, 0.1667, 0.2116], ["C", 0.1667, 0.6667, 0.2248], ["C", 0.3333, 0.0, 0.2248], ["C", 0.1667, 0.1667, 0.2248], ["C", 0.3333, 0.5, 0.2248], ["C", 0.5, 0.8333, 0.2248], ["C", 0.5, 0.3333, 0.2248], ["C", 0.6667, 0.6667, 0.2248], ["C", 0.8333, 0.0, 0.2248], ["C", 0.6667, 0.1667, 0.2248], ["C", 0.8333, 0.5, 0.2248], ["C", 0.0, 0.8333, 0.2248], ["C", 0.0, 0.3333, 0.2248], ["H", 0.1667, 0.6667, 0.2473], ["H", 0.3333, 0.0, 0.2473], ["H", 0.1667, 0.1667, 0.2473], ["H", 0.3333, 0.5, 0.2473], ["H", 0.5, 0.8333, 0.2473], ["H", 0.5, 0.3333, 0.2473], ["H", 0.6667, 0.6667, 0.2473], ["H", 0.8333, 0.0, 0.2473], ["H", 0.6667, 0.1667, 0.2473], ["H", 0.8333, 0.5, 0.2473], ["H", 0.0, 0.8333, 0.2473], ["H", 0.0, 0.3333, 0.2473], ["O", 0.3808, 0.7141, 0.6096], ["O", 0.0589, 0.7381, 0.8588], ["Mg", 0.9758, 0.8314, 0.8341], ["B", 0.9144, 0.3512, 0.8639], ["Mg", 0.0023, 0.7847, 0.8953], ["O", 0.6545, 0.3203, 0.6108], ["O", 0.6548, 0.9772, 0.6883], ["O", 0.2986, 0.621, 0.6879], ["B", 0.4445, 0.261, 0.8866], ["O", 0.5333, 0.0687, 0.7174], ["O", 0.152, 0.9213, 0.9222], ["O", 0.4243, 0.6374, 0.7546], ["B", 0.6518, 0.2427, 0.8592], ["O", 0.0175, 0.0201, 0.9652], ["B", 0.8494, 0.6197, 0.6864], ["O", 0.6775, 0.5217, 0.9307], ["O", 0.1558, 0.354, 0.6099], ["Mg", 0.537, 0.1567, 0.6329], ["Mg", 0.5019, 0.7189, 0.6822], ["O", 0.6414, 0.3462, 0.9657], ["O", 0.9231, 0.9639, 0.7178], ["O", 0.1777, 0.596, 0.8523], ["O", 0.0381, 0.3398, 0.8595], ["O", 0.807, 0.7368, 0.6976], ["O", 0.6947, 0.3667, 0.7804], ["B", 0.6388, 0.6334, 0.8364], ["O", 0.4128, 0.2171, 0.7193], ["B", 0.2713, 0.5415, 0.6651], ["O", 0.9796, 0.9406, 0.8692], ["O", 0.6417, 0.6162, 0.6469], ["O", 0.6542, 0.3052, 0.7335], ["B", 0.9266, 0.8837, 0.6965], ["O", 0.6502, 0.1274, 0.9255], ["O", 0.5299, 0.0265, 0.9667], ["O", 0.6435, 0.8444, 0.6064], ["O", 0.5863, 0.1137, 0.7677], ["O", 0.8731, 0.5516, 0.7058], ["O", 0.3611, 0.9094, 0.7519], ["B", 0.393, 0.4171, 0.8509], ["B", 0.6769, 0.9594, 0.6598], ["O", 0.7786, 0.2369, 0.866], ["B", 0.0584, 0.6114, 0.8584], ["O", 0.5736, 0.8991, 0.7464], ["O", 0.5558, 0.9222, 0.824], ["B", 0.6473, 0.2602, 0.7614], ["O", 0.0042, 0.092, 0.9113], ["Mg", 0.812, 0.5156, 0.7447], ["O", 0.3522, 0.2278, 0.8054], ["B", 0.0335, 0.0895, 0.731], ["O", 0.2481, 0.6726, 0.7789], ["B", 0.035, 0.424, 0.7573], ["Mg", 0.8482, 0.942, 0.9413], ["O", 0.8366, 0.6771, 0.9655], ["B", 0.2395, 0.9951, 0.6242], ["O", 0.6143, 0.2223, 0.8318], ["B", 0.5307, 0.7589, 0.7418], ["O", 0.3736, 0.3142, 0.8695], ["O", 0.5853, 0.1435, 0.6705], ["B", 0.7174, 0.7032, 0.7239], ["B", 0.0663, 0.5602, 0.9405], ["O", 0.4767, 0.4864, 0.6101], ["O", 0.8427, 0.7705, 0.9196], ["B", 0.9164, 0.1691, 0.7701], ["O", 0.3821, 0.2052, 0.9114], ["B", 0.9928, 0.0268, 0.8885], ["Mg", 0.1884, 0.1139, 0.9373], ["B", 0.5692, 0.8247, 0.8348], ["O", 0.1429, 0.4698, 0.6511], ["B", 0.7727, 0.6317, 0.6378], ["O", 0.1471, 0.5021, 0.9306], ["O", 0.8385, 0.1468, 0.6086], ["B", 0.1681, 0.9704, 0.677], ["B", 0.503, 0.5469, 0.6359], ["O", 0.3121, 0.6249, 0.9664], ["B", 0.2215, 0.4936, 0.9539], ["O", 0.917, 0.293, 0.7574], ["O", 0.0197, 0.9146, 0.675], ["O", 0.1755, 0.4522, 0.7561], ["O", 0.1693, 0.868, 0.6101], ["Mg", 0.6748, 0.1132, 0.8064], ["B", 0.6666, 0.0966, 0.9512], ["O", 0.4036, 0.5436, 0.6546], ["O", 0.5448, 0.8583, 0.6484], ["B", 0.2588, 0.1023, 0.7224], ["O", 0.5283, 0.4866, 0.8357], ["O", 0.3387, 0.1584, 0.9658], ["B", 0.5092, 0.9877, 0.7477], ["O", 0.2935, 0.4593, 0.8465], ["O", 0.3314, 0.129, 0.611], ["O", 0.9573, 0.0044, 0.6109], ["O", 0.1798, 0.8282, 0.9662], ["O", 0.6036, 0.7315, 0.7194], ["O", 0.5159, 0.4846, 0.9673], ["B", 0.2857, 0.5877, 0.7633], ["B", 0.5262, 0.2015, 0.7205], ["B", 0.2417, 0.9209, 0.7562], ["O", 0.2475, 0.004, 0.6526], ["O", 0.2321, 0.9886, 0.7019], ["O", 0.7728, 0.6823, 0.8294], ["O", 0.9958, 0.5134, 0.9654], ["B", 0.5161, 0.8428, 0.6179], ["O", 0.1234, 0.9915, 0.8135], ["B", 0.1078, 0.4363, 0.6237], ["O", 0.0107, 0.543, 0.7599], ["B", 0.7847, 0.6598, 0.9381], ["Mg", 0.5595, 0.3434, 0.8107], ["O", 0.5733, 0.2666, 0.8791], ["B", 0.6086, 0.4488, 0.9548], ["B", 0.1353, 0.8146, 0.9392], ["O", 0.7391, 0.6482, 0.7461], ["O", 0.9294, 0.4873, 0.8649], ["O", 0.5076, 0.9789, 0.6091], ["O", 0.2307, 0.0379, 0.7508], ["B", 0.5921, 0.0642, 0.6908], ["O", 0.9942, 0.1201, 0.7559], ["O", 0.166, 0.1635, 0.7192], ["B", 0.8651, 0.0481, 0.6219], ["O", 0.7981, 0.1401, 0.9652], ["O", 0.8108, 0.0124, 0.6492], ["O", 0.1195, 0.7951, 0.7666], ["B", 0.1282, 0.6739, 0.769], ["O", 0.1883, 0.3611, 0.965], ["Mg", 0.4848, 0.1509, 0.9387], ["B", 0.2358, 0.1092, 0.8082], ["O", 0.6803, 0.8374, 0.9645], ["O", 0.5839, 0.7244, 0.8463], ["O", 0.0262, 0.4863, 0.6104], ["O", 0.0654, 0.6743, 0.9262], ["O", 0.8218, 0.6629, 0.6111], ["O", 0.8568, 0.6203, 0.658], ["B", 0.1692, 0.4623, 0.8534], ["O", 0.8472, 0.1208, 0.7941]]}, "definitions": "The barrier for holes is the channel's valence edge less the insulator's, and that for electrons is the insulator's conduction edge less the channel's. By our own rule, the glass's valence edge passes over one filled level for every 20 anions, which in oxides usually puts it 0.2 to 0.7 eV under the highest, and with nitrogen can put it further. Its conduction edge passes over up to as many empty levels that are spread over fewer than ten atoms.", "notes_on_the_results": {"known_limit": "Against 12 measured cases on GaN and SiC, ten of this method's conduction edges were within about 0.8 eV, as often high as low. MgO's was about 3 eV too low, and that of an oxide of Al and Ti 1.5 eV too high. So a change in the barrier for electrons between insulators was no better than predicting none. "}, "run_times": ["r²SCAN and HSE06 on the channel's crystal (8 atoms): 8 s on 16 vCPUs (Intel Xeon).", "melt, quench and vibrations of the glass with PET-MAD, 6 runs (132 atoms): 3,527 to 3,620 s each on 4 vCPUs (AMD EPYC).", "r²SCAN relaxation of the glass in the DFT code, 6 runs (132 atoms): 134 to 739 s each on 16 vCPUs (AMD EPYC, Intel Xeon).", "levels of the glass in the DFT code, once with HSE06 and twice with dielectric-dependent PBE0, 6 runs (132 atoms): 233 to 580 s each on 16 vCPUs (AMD EPYC, Intel Xeon).", "melt and quench of the insulator on the channel with PET-MAD, 10 runs (300 atoms): 904 to 1,812 s each on 16 vCPUs (AMD EPYC, Intel Xeon).", "r²SCAN relaxation of the stack in the DFT code, 10 runs (396 atoms): 189 to 757 s each on 16 vCPUs (AMD EPYC, Intel Xeon)."]}